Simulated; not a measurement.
{"formula": "Ca2Cu2O5", "space_group": "Pna2_1", "property": "Bader charges", "method": {"name": "r²SCAN, with Bader's analysis of the density", "program": "our DFT code", "known_error": "In our tests on over 100 crystals, our DFT code's and VASP's mean charges of an element differed by 0.01 e in the median, and by about 0.3 e at most, in perchlorates, where our DFT code's match a calculation with all the electrons."}, "notes": ["Sites are numbered by element in the order of the structure's list, and are given only where an element's atoms differ by 0.05 e or more.", "A Bader charge is not an oxidation state: in a salt it's usually smaller, and in an alloy it also counts how the atoms share the space.", "Our own script averages the atoms' charges, and gives any maximum of the density on a bond between two like atoms of a non-metal or metalloid to those atoms.", "The remaining notes are on the crystal's structure and ground state.", "In our tests on oxides and fluorides of Cu or Ag that is beyond divalent, the gap in r²SCAN was typically 45 to 65% narrower than HSE06's, which may itself be too wide."], "values": {"mean_charges_e": {"Ca": 1.59, "Cu": 1.26, "O": -1.14}, "charges_of_unlike_sites_e": {"O1": -1.23, "O2": -1.08, "O3": -1.08, "O4": -1.09, "O5": -1.23}, "mean_basin_volumes_Å3": {"Ca": 12.0, "Cu": 10.2, "O": 14.3}}, "structure": {"cell": {"a": 10.39, "b": 3.522, "c": 12.642}, "sites": [["Ca", "4a", 0.0465, 0.1789, 0], ["Ca", "4a", 0.2044, 0.1748, 0.3339], ["Cu", "4a", 0.0119, 0.356, 0.7167], ["Cu", "4a", 0.2372, 0.1389, 0.6206], ["O", "4a", 0.0584, 0.6747, 0.3476], ["O", "4a", 0.0814, 0.3344, 0.5821], ["O", "4a", 0.1245, 0.3666, 0.1679], ["O", "4a", 0.1671, 0.1567, 0.7556], ["O", "4a", 0.1924, 0.6755, 0.9903]], "relaxed_in": "r²SCAN", "starting_structure": "a calculated one from the Materials Project"}, "ground_state": {"method": "r²SCAN", "program": "our DFT code", "energy_above_hull_meV_per_atom": 14, "magnetic_order": "none"}, "run_times": {"this_property": ["Our DFT code, r²SCAN single point with Bader charges (36 atoms, 108 k-points): 35 s on 16 vCPUs (AMD EPYC)."]}}